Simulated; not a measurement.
{"formula": "ScNi2Si2", "space_group": "P4/nmm", "property": "relaxed structure and formation energy", "method": {"name": "r²SCAN", "program": "dft", "known_error": "On alloys and other crystals with few anions or none in our tests, it missed measured formation enthalpies by 0.05 eV per atom and volumes by 1.5% on average. Its competing phases and elements may have used any of our builds. Put on one zero, their energies agreed within 0.13 meV per atom in nine of ten, but about one magnetic run in fifty ended in another state."}, "notes": ["A learned potential took the relaxation's first steps, and DFT finished it. No distortion of lower symmetry was looked for, except any that an order of spins or orbitals brings, so the crystal may be unstable against one.", "The hull is built from a list of measured and predicted phases of these elements, in the same method. Most of those were relaxed by a learned potential and then loosely by DFT, which in a few left the potential's cell as it was.", "In our tests the cohesive energies of 22 transition metals missed by 0.4 eV per atom on average, and a compound carries its elements' errors in proportion.", "The states at the Fermi level are averaged over about 0.1 eV.", "A label such as Ni1 counts that element's sites, in the structure's order.", "The formation energy is relative to hcp Sc (ferromagnetic in r²SCAN, unlike the real metal; the moments lower that metal by about 40 meV per Sc atom), ferromagnetic fcc Ni and diamond Si."], "values": {"formation_energy_eV_per_atom": -0.806, "energy_above_hull_meV_per_atom": 0, "cohesive_energy_eV_per_atom": 5.34, "band_gap_eV": 0.0, "states_at_fermi_level_per_eV_per_atom": 0.51, "unenhanced_sommerfeld_coefficient_mJ_per_K2_per_mol_of_atoms": 1.2, "density_g_per_cm3": 5.34, "volume_Å3_per_atom": 13.6, "magnetic_order": "none", "dimensions_of_bonding": 3, "is_polar": false, "nearest_neighbours_Å": {"Ni–Si": 2.22, "Sc–Si": 2.89}, "neighbours": {"Sc": "8 Si (4 at 2.89 and 4 at 3.04 Å) and 8 Ni (4 at 2.90 and 4 at 3.03 Å)", "Ni1": "4 Si at 2.28 Å, 4 Ni at 2.68 Å and 4 Sc at 3.03 Å [distorted cuboctahedron]", "Ni2": "5 Si (1 at 2.22 and 4 at 2.27 Å) and 4 Sc at 2.90 Å", "Si1": "4 Ni at 2.27 Å, 4 Si at 2.68 Å and 4 Sc at 3.04 Å [distorted cuboctahedron]", "Si2": "5 Ni (1 at 2.22 and 4 at 2.28 Å) and 4 Sc at 2.89 Å"}, "shortest_distances_of_other_pairs_Å": {"Sc–Sc": 3.79}, "lowest_mixture_of_other_formulas": [{"formula": "Sc3Ni4Si4", "space_group": "Immm", "share_of_atoms": 0.44, "formation_energy_eV_per_atom": -0.863, "structure_is_from": "the Materials Project"}, {"formula": "ScNi6Si4", "space_group": "P-6m2", "share_of_atoms": 0.293, "formation_energy_eV_per_atom": -0.673, "structure_is_from": "Alexandria"}, {"formula": "Sc2Ni3Si5", "space_group": "Ibam", "share_of_atoms": 0.267, "formation_energy_eV_per_atom": -0.729, "structure_is_by_analogy": true}], "energy_above_that_mixture_meV_per_atom": -35}, "structure": {"origin_choice": 2, "cell": {"a": 3.786, "c": 9.49}, "sites": [["Sc", "2c", 0.25, 0.25, 0.25], ["Ni", "2a", 0.75, 0.25, 0], ["Ni", "2c", 0.25, 0.25, 0.6316], ["Si", "2b", 0.75, 0.25, 0.5], ["Si", "2c", 0.25, 0.25, 0.866]], "relaxed_in": "r²SCAN", "before_relaxation": {"source": "a calculated one from the Alexandria database", "space_group": "P4/nmm", "origin_choice": 2, "cell": {"a": 3.823, "c": 9.517}, "sites": [["Sc", "2c", 0.25, 0.25, 0.2497], ["Ni", "2a", 0.75, 0.25, 0], ["Ni", "2c", 0.25, 0.25, 0.6312], ["Si", "2b", 0.75, 0.25, 0.5], ["Si", "2c", 0.25, 0.25, 0.866]]}}, "notes_on_the_results": {"notes": ["Another structure of this formula, one from the Materials Project in space group I4/mmm, is level with the crystal, and has nearly the same volume.", "Weak moments appear on a coarse mesh of k-points, but not on the finest."]}, "run_times": {"relaxation_and_ground_state": ["The learned potential PET-OMat, first guess at the structure, which DFT may not use (10 atoms): 14 s on 4 vCPUs (AMD EPYC).", "r²SCAN single point, 7 runs: from 10 s (10 atoms, 256 k-points, light settings) to 41 s (20 atoms, 128 k-points, spin-polarised, light settings) on 4 vCPUs (AMD EPYC), summing to 2.2 min.", "r²SCAN single point, 11 runs (spin-polarised): from 12 s (10 atoms, 726 k-points) to 54 s (20 atoms, 392 k-points) on 16 vCPUs (AMD EPYC), summing to 5.1 min.", "r²SCAN relaxation, 7 runs (spin-polarised): from 10 s (10 atoms, 294 k-points, 4 steps) to 48 s (20 atoms, 392 k-points, 5 steps) on 16 vCPUs (AMD EPYC), summing to 3.8 min.", "r²SCAN single point with band energies (10 atoms, 384 k-points, bands at 160 k-points): 8 s on 16 vCPUs (AMD EPYC).", "Together these used 2.6 vCPU-hours."]}}